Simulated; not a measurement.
{"formula": "ErOBr", "space_group": "P4/nmm", "property": "relaxed structure and formation energy", "method": {"name": "r²SCAN+rVV10", "program": "our DFT code", "known_error": "On layered crystals in our tests, it missed measured formation enthalpies by 0.08 eV per atom and volumes by 1.9% on average. Its competing phases and elements may have used any of our builds. Put on one zero, their energies agreed within 0.13 meV per atom in nine of ten, but about one magnetic run in fifty ended in another state."}, "notes": ["A learned potential took the relaxation's first steps, and DFT finished it. No distortion of lower symmetry was looked for, except any that an order of spins or orbitals brings, so the crystal may be unstable against one.", "The hull is built from a list of measured and predicted phases of these elements, in the same method. Most of those were relaxed by a learned potential and then loosely by DFT, which in a few left the potential's cell as it was.", "The relaxed crystal is itself among the listed phases, one from the Materials Project.", "Er is calculated as trivalent, with its 4f electrons held in the core, so their moment and levels are left out. Its PAW file is pslibrary's, regenerated with an added f projector that was set by agreement with VASP.", "Holding 4f in the core leaves false steps in formation energy from one lanthanide to the next. In our tests against measurement, and relative to La₂O₃, the sesquioxides in plain r²SCAN are bound too weakly by 0.4 eV for each Pr, 0.25 for Nd and 0.1 for Sm, and too strongly by up to 0.1 for Tb to Er and 0.2 for Tm. Gd's and Lu's, with 4f in the valence, are 0.15 and 0.2 too weak on that scale. The steps are smaller in alloys. The energy above the hull mostly cancels these steps. A frozen 4f shell overstates the lanthanides' contraction. In our r²SCAN tests against measured cells, insulators' volumes were typically 2% too large with Pr or Nd and 1 to 2% too small with Dy to Tm, against 0.5% too large with Y, La or Lu.", "The gap in r²SCAN+rVV10 is usually too narrow, but the 4f levels that are left out, above all Pr's and Tb's, can really lie inside a wide gap, and make the real one narrower still."], "structure": {"origin_choice": 2, "cell": {"a": 3.774, "c": 8.254}, "sites": [["Er", "2c", 0.25, 0.25, 0.1348], ["O", "2a", 0.75, 0.25, 0], ["Br", "2c", 0.25, 0.25, 0.668]], "relaxed_in": "r²SCAN+rVV10", "before_relaxation": {"source": "a calculated one from the Materials Project", "space_group": "P4/nmm", "origin_choice": 2, "cell": {"a": 3.784, "c": 8.538}, "sites": [["Er", "2c", 0.25, 0.25, 0.1301], ["O", "2a", 0.75, 0.25, 0], ["Br", "2c", 0.25, 0.25, 0.6763]]}}, "values": {"formation_energy_eV_per_atom": -3.317, "energy_above_hull_meV_per_atom": 0, "band_gap_eV": 4.85, "gap_is_direct": true, "least_direct_gap_eV": 4.85, "density_g_per_cm3": 7.43, "volume_Å3_per_atom": 19.6, "magnetic_order_without_4f_moments": "none", "dimensions_of_bonding": 2, "is_polar": false, "nearest_neighbours_Å": {"Er–O": 2.19, "Er–Br": 3.13}, "neighbours": {"Er": "4 O at 2.19 Å and 4 Br at 3.13 Å [ErO₄Br₄ square antiprism; 1 more Br at 3.85 Å]", "O": "4 Er at 2.19 Å", "Br": "4 Er at 3.13 Å"}, "shortest_distances_of_other_pairs_Å": {"Er–Er": 3.48}, "lowest_mixture_of_other_formulas": [{"formula": "Er3O4Br", "space_group": "Cmcm", "share_of_atoms": 0.667, "formation_energy_eV_per_atom": -3.757, "structure_is_by_analogy": true}, {"formula": "ErBr3", "space_group": "C2/m", "share_of_atoms": 0.333, "formation_energy_eV_per_atom": -2.126, "structure_is_by_analogy": true}], "energy_above_that_mixture_meV_per_atom": -104}, "notes_on_the_results": {"notes": ["Through its 4 O and 4 Br, Er shares faces with 4 Er, edges with 4 Er, and corners with 4 Er.", "The strongest bonds, judged by their lengths, form layers, and the shortest contact between those is Br–Br at 3.85 Å.", "The formation energy is relative to hcp Er (taken without spin, though weak 5d moments would lower that metal by about 20 meV per atom in r²SCAN with 4f frozen), O₂ molecules and solid Br₂.", "Learned potentials relaxed some other structures of this formula and put them higher, and DFT didn't calculate them. The nearest is in space group Pmmn, and is estimated to lie about 75 meV per atom higher.", "No moments survive from a start with parallel spins.", "The band gap is direct, at Γ."]}, "run_times": {"relaxation_and_ground_state": ["The learned potential PET-OMat, first guess at the structure, which DFT may not use (6 atoms): 12 s on 4 vCPUs (AMD EPYC).", "Our DFT code, r²SCAN+rVV10 single point (6 atoms, 72 k-points, spin-polarised): 5 s on 4 vCPUs (Intel Xeon 6975P-C).", "Our DFT code, r²SCAN+rVV10 relaxation, 3 runs (6 atoms): from 5 s (72 k-points, 2 steps) to 6 s (294 k-points, 3 steps) on 4 vCPUs, summing to 17 s.", "Our DFT code, r²SCAN+rVV10 single point with band energies, 2 runs (6 atoms, 72 k-points): 14 s (bands at 3 k-points) and 21 s (bands at 69 k-points) on 4 vCPUs (Intel Xeon).", "Together these used 4.6 vCPU-minutes."]}}